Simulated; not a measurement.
{"formula": "KCuUTe3", "space_group": "Cmcm", "property": "magnetic ordering temperature, exchange couplings and magnons", "method": {"name": "r²SCAN+rVV10 fit to collinear orders' energies, with a classical Monte Carlo", "program": "The DFT code and UppASD 6.0.2", "known_error": "Our tests had too few crystals with such spins to give its error."}, "notes": ["The couplings are from the energies of collinear orders, with the relaxed crystal held. 12 runs were made, in cells of up to 24 atoms. The k-meshes have 32 to 81 points.", "The Curie–Weiss temperature is much rougher than an ordering temperature, and can have the wrong sign where couplings compete.", "With the same couplings, quantum spins S would have mean-field and Curie–Weiss temperatures (S + 1)/S times as large as these classical ones.", "The remaining notes are on the crystal's structure and ground state.", "A partly filled 5f shell has several states in r²SCAN, and a calculation can end in one that is up to 0.1 eV per atom above the lowest, with another gap and another ranking of the magnetic orders.", "The ground state's moments on uranium are the spins alone, without the orbital moments that spin–orbit coupling brings. The real moments on uranium, and their order, may be quite different, or they may vanish.", "With moments on an open 5f shell, the gap in r²SCAN+rVV10 was typically one to two thirds of HSE06's in our tests, both without spin–orbit coupling, which may narrow them.", "r²SCAN+rVV10 can choose the wrong magnetic order, or give one to a crystal that really has none."], "caution": "Some of these results are doubtful; see the notes after them.", "structure": {"cell": {"a": 4.321, "b": 15.327, "c": 11.408}, "sites": [["K", "4c", 0, 0.2527, 0.25], ["Cu", "4c", 0, 0.533, 0.25], ["U", "4a", 0, 0, 0], ["Te", "4c", 0, 0.9321, 0.25], ["Te", "8f", 0, 0.3664, 0.5657]], "relaxed_in": "r²SCAN+rVV10", "starting_structure": "a calculated one from the Alexandria database"}, "values": {"neel_temperature_K": null}, "ground_state": {"method": "r²SCAN+rVV10", "program": "dft", "energy_above_hull_meV_per_atom": 0, "magnetic_order": "antiferromagnetic"}, "notes_on_the_results": {"notes": ["The fit is too poor for any of the figures below to be given as a value. Such a misfit comes from couplings of more than two spins, from orbitals that are filled differently in different orders, or from longer couplings than could be fitted.", "They are fitted to E = −Σ J e·e over pairs of unit vectors, so a positive J favours parallel spins. There are 4 couplings, out to 8.0 Å, which take in those of longer bonds. Of the couplings, 2 are too small to tell from none, and taken as none. The model lacks a coupling between spins two steps apart along a row of neighbours, at 8.6 Å, which no order in a merely doubled cell can show. The fit misses the energies by 2.9 meV per spin, where those energies span 15 meV per spin. The spins are U 2.0 μB, by the orders' net moments. Spin–orbit coupling is left out, and the functional describes the f moments of U badly, so what follows may be far from the truth.", "The chief couplings in meV, each with the first atom's number of such neighbours and how their spins lie: U–U −3.50 (2 at 4.32 Å, opposed), +2.90 (2 at 5.70 Å, parallel).", "All of one atom's couplings add up to: U +12.8 meV. In such a sum each counts as positive where it favours this order. In the model, parallel spins lie 7.0 meV per spin above this order, with the structure held.", "In the model this order is stable against every small turn, so no spiral, canting or other order lies lower.", "In a classical Monte Carlo (UppASD) it orders at 21 K, against 50 K in mean field. In one direction its order has next to no stiffness, since its layers or chains are hardly coupled or since couplings cancel, and a lone layer or chain of such spins never quite orders. So the Monte Carlo's figure is only an estimate: the temperature at which the order spreads across the finite sample that was simulated, or across one of its layers. Whether and where the real crystal orders would depend on its anisotropy and on quantum fluctuations, which are left out. The Curie–Weiss temperature is −4.7 K for these classical spins.", "Magnons, by UppASD's linear spin-wave theory without anisotropy: their band is 19 meV wide, and long waves travel at 5.5 km/s in the fastest direction. The long waves' speed in the slowest direction couldn't be settled.", "The remaining notes are on the crystal's structure and ground state.", "The ground state's band edges weren't searched for again with spin–orbit coupling, so its gap with that may be too wide."]}, "run_times": {"this_property": ["r²SCAN+rVV10 single point, 12 runs (spin-polarised): from 18 s (12 atoms, 81 k-points) to 95 s (24 atoms, 40 k-points) on 16 vCPUs (Intel Xeon), summing to 11 min.", "UppASD, classical Heisenberg Monte Carlo temperature scan with the model's ground state and spin waves (4 spins and 8 couplings per cell, supercells of some thousands of spins): 67 s on 16 vCPUs (AMD EPYC).", "Together these used 3.4 vCPU-hours."]}}